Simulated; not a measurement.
{"formula": "Ba4SrPa3O12", "space_group": "Im-3m", "property": "electric field gradients and quadrupole couplings", "method": {"name": "r²SCAN", "program": "dft", "known_error": "In our tests on 74 crystals, none a known magnet or with a U, 83 quadrupole couplings lay typically 10% from the measured ones, but small ones can be far off, and in four salts with nearly degenerate d orbitals Fe's Mössbauer splittings were mostly 1.6 to 3 times too large."}, "notes": ["The gradients are for atoms at rest. Vzz is the tensor's principal value of largest size. A coupling is the size of eQVzz/h, for the isotope's tabulated quadrupole moment Q (Stone, IAEA, INDC(NDS)-0833, 2021). A site's number counts its element's sites in the structure's order.", "Spin–orbit coupling is left out, which can move the gradients at and beside Pa. In our tests it moved some heavy elements' by next to nothing, and Bi's in Bi₂Se₃ by over half.", "The gradients are those of the magnetic state, whose order, uneven filling of the orbitals or slight distortion can give a site a gradient or an asymmetry that the structure's symmetry forbids. Where it makes a site's atoms differ, the largest is given. An NQR line leaves out the hyperfine field of that order, which would split it.", "The remaining notes are on the crystal's structure and ground state.", "Few compounds of Pa have been made, so a missing competing phase is likelier than usual.", "r²SCAN can give a metal moments that are too large, or that the real one lacks, and can choose the wrong order."], "caution": "Some of these results are doubtful; see the notes after them.", "values": {"sites": {"Ba": {"Vzz_1e21_V_per_m2": 0.07, "asymmetry": 0.05, "isotope": "137Ba", "quadrupole_coupling_size_MHz": 0.415, "highest_NQR_line_MHz": 0.208}, "Sr": {"Vzz_1e21_V_per_m2": 0.0}, "Pa": {"Vzz_1e21_V_per_m2": null}, "O1": {"Vzz_1e21_V_per_m2": -2.45, "asymmetry": 0.0, "Vzz_axis": "along ⟨100⟩ (towards a neighbouring Pa)", "isotope": "17O", "quadrupole_coupling_size_MHz": 1.52, "highest_NQR_line_MHz": 0.455}, "O2": {"Vzz_1e21_V_per_m2": -4.1, "asymmetry": 0.0, "Vzz_axis": "along ⟨100⟩ (towards a neighbouring Pa)", "isotope": "17O", "quadrupole_coupling_size_MHz": 2.53, "highest_NQR_line_MHz": 0.76}}}, "structure": {"cell": {"a": 8.972}, "sites": [["Ba", "8c", 0.25, 0.25, 0.25], ["Sr", "2a", 0, 0, 0], ["Pa", "6b", 0, 0.5, 0.5], ["O", "12d", 0.25, 0, 0.5], ["O", "12e", 0.2669, 0, 0]], "relaxed_in": "r²SCAN", "starting_structure": "a calculated one from the Alexandria database"}, "ground_state": {"method": "r²SCAN", "program": "dft", "energy_above_hull_meV_per_atom": 44, "magnetic_order": "ferrimagnetic", "kind_of_order_is_decided_in_this_method": false}, "notes_on_the_results": {"notes": ["In 10²¹ V/m², Vzz comes out as −12.5 (asymmetry 0.00) at Pa. That isn't given as a value, since the f shell may be partly filled, and this calculation can't be relied on for which of its orbitals are filled.", "By Löwdin's projections, O1's p orbital along the axis of Vzz holds 1.60 electrons, and the two across it 1.63 each on average; O2's p orbital along the axis of Vzz holds 1.63 electrons, and the two across it 1.62 each on average. These counts move charge from anions to cations, so they compare only between sites with like neighbours, and to about 0.03 electron. In our tests an imbalance of under 0.2 electron followed the gradient poorly.", "At Ba, a coarser mesh of k-points may change the gradient by up to a quarter, or by 0.04 × 10²¹ V/m² where it is small.", "The remaining notes are on the crystal's structure and ground state.", "The magnetic order is undecided, since the lowest states are too close to rank with confidence.", "The ground state's Fermi level lies less than 0.1 eV above a gap of about 3.5 eV, with 1 electron between them for every 20 atoms. A functional without exact exchange, or a high symmetry, can spread out a carrier that the real crystal traps. r²SCAN puts the filled 5f levels of protactinium too high and the empty ones too low, which can close a gap, and then makes its magnetic order unreliable. Such salts are usually insulators, so the real crystal may well have a gap."]}, "run_times": {"this_property": ["r²SCAN single point with electric field gradients, 2 runs (20 atoms, spin-polarised): 1.8 min (7×7×7 k-mesh) and 3.0 min (8×8×8 k-mesh) on 16 vCPUs (Intel Xeon).", "r²SCAN single point (20 atoms, 7×7×7 k-mesh, spin-polarised): 1.7 min on 16 vCPUs (Intel Xeon).", "Together these used 1.7 vCPU-hours."]}}